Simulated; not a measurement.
{"formula": "Ag3GaSe3", "space_group": "P2_1/c", "property": "orbital make-up of the electronic states", "method": {"name": "r²SCAN, with Löwdin's projections of the states", "program": "our DFT code", "known_error": "In our tests on 61 crystals, our DFT code and VASP agreed within 0.05 eV on a centre and 1 point on a share nine times in ten, but another choice of orbitals often changes a share by 10 to 60% of itself, and typically moves a centre by 0.1 eV, or by 0.3 for an early metal's d and 0.7 for a metal's p."}, "notes": ["Our DFT code projects the states on free atoms' orbitals, made orthogonal by Löwdin's method, and our own script averages over energy, so counts and shares are approximate.", "A shell's centre is the mean energy of the middle 80% of its filled states, over all its element's atoms, and its marks are the means around their 10% and 90% points. Its count includes its share of the bonds, so a formally empty shell has one too.", "Energies are from the valence-band top, and states are counted down to −12 eV, or −17 for Ga 4s, Ga 4p and Se 4p. A shell may have gaps between its marks, so its centre is a mean and needn't be a level. Weight in a distant band can pull a mark far out, and the centre too.", "The shares of the highest filled and the lowest empty state are means over any states that are degenerate with them. Those within 0.3 eV can differ, since a flatter band nearby can outweigh that state.", "These states are calculated without spin–orbit coupling, which would split Se 4p.", "The remaining notes are on the crystal's structure and ground state.", "r²SCAN puts Cu's and Ag's filled d levels too high, so such a compound's gap is typically 0.6 to 1.1 eV too narrow, and can close."], "caution": "Some of these results are doubtful; see the notes after them.", "values": {"filled_shells": {"Ag 4d": {"electrons_per_atom": 9.9, "centre_eV": -3.53, "lower_mark_eV": -4.6, "upper_mark_eV": -2.1}, "Ga 4s": {"electrons_per_atom": 1.0, "centre_eV": -7.33, "lower_mark_eV": -13.8, "upper_mark_eV": -3.0}, "Ga 4p": {"electrons_per_atom": 1.8, "centre_eV": null, "lower_mark_eV": null, "upper_mark_eV": -1.6}, "Se 4p": {"electrons_per_atom": 4.7, "centre_eV": -2.79, "lower_mark_eV": -5.5, "upper_mark_eV": -0.6}}, "shares_within_0.3_eV_of_the_valence_band_top_percent": {"Se 4p": 70, "Ag 4d": 23, "Ga 4p": 1, "the rest": 6}, "shares_within_0.3_eV_of_the_conduction_band_bottom_percent": {"Se 4p": 19, "Ga 4s": 7, "Ag 4d": 6, "the rest": 67}, "shares_of_the_highest_filled_state_percent": {"Se 4p": 71, "Ag 4d": 23, "Ga 4p": 1, "the rest": 5}, "shares_of_the_lowest_empty_state_percent": {"Se 4p": 12, "Ga 4s": 8, "Ag 4d": 6, "the rest": 74}}, "structure": {"cell": {"a": 7.096, "b": 7.611, "c": 12.257, "beta": 101.32}, "sites": [["Ag", "4e", 0.073, 0.1456, 0.1524], ["Ag", "4e", 0.3792, 0.6684, 0.3435], ["Ag", "4e", 0.3954, 0.1937, 0.9324], ["Ga", "4e", 0.1785, 0.5848, 0.0641], ["Se", "4e", 0.1378, 0.0649, 0.381], ["Se", "4e", 0.2303, 0.6134, 0.525], ["Se", "4e", 0.3609, 0.1063, 0.6986]], "relaxed_in": "r²SCAN", "starting_structure": "a calculated one from the Alexandria database"}, "ground_state": {"method": "r²SCAN", "program": "our DFT code", "energy_above_hull_meV_per_atom": 98, "magnetic_order": "none"}, "notes_on_the_results": {"notes": ["Part of Ga 4p lies far down, among the s bands, which pull its lower mark down to −13.1 eV, and can pull its centre too, which comes out at −6.13 eV, so neither is given as a value.", "At the conduction-band bottom the band is so light that few k-points lie near it, so the shares within 0.3 eV of it may be off by 10 points.", "The rest of the states lies in shells that aren't named, such as most elements' outer s, or in no orbital, as between the atoms. At the conduction-band bottom it is so large that the named shells are a poor description. Most metals' empty p shells aren't projected on, so their neighbours' counts and shares take in part of that weight."]}, "run_times": {"this_property": ["Our DFT code, r²SCAN single point with density of states (28 atoms, 60 k-points, 320-point k-mesh for the density of states): 4.0 min on 16 vCPUs (Intel Xeon)."]}}